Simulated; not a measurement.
{"formula": "C12H10Br4", "space_group": "P-1", "property": "orbital make-up of the electronic states", "method": {"name": "r²SCAN+rVV10, with Löwdin's projections of the states", "program": "our DFT code", "known_error": "In our tests on 61 crystals, our DFT code and VASP agreed within 0.05 eV on a centre and 1 point on a share nine times in ten, but another choice of orbitals often changes a share by 10 to 60% of itself, and typically moves a centre by 0.1 eV, or by 0.3 for an early metal's d and 0.7 for a metal's p."}, "notes": ["Our DFT code projects the states on free atoms' orbitals, made orthogonal by Löwdin's method, and our own script averages over energy, so counts and shares are approximate.", "A shell's centre is the mean energy of the middle 80% of its filled states, over all its element's atoms, and its marks are the means around their 10% and 90% points. Its count includes its share of the bonds, so a formally empty shell has one too.", "Energies are from the valence-band top, and states are counted down to −12 eV, or −17 for C 2p and Br 4p. A shell may have gaps between its marks, so its centre is a mean and needn't be a level. Weight in a distant band can pull a mark far out, and the centre too.", "The shares of the highest filled and the lowest empty state are means over any states that are degenerate with them. Those within 0.3 eV can differ, since a flatter band nearby can outweigh that state.", "The rest of the states lies in shells that aren't named, such as most elements' outer s, or in no orbital, as between the atoms.", "These states are calculated without spin–orbit coupling, which would split Br 4p.", "The remaining notes are on the crystal's structure and ground state.", "In a crystal of molecules, the gap in r²SCAN+rVV10 was typically 35 to 45% narrower than by G₀W₀ in our tests."], "values": {"filled_shells": {"C 2p": {"electrons_per_atom": 3.1, "centre_eV": null, "lower_mark_eV": null, "upper_mark_eV": -1.1}, "H 1s": {"electrons_per_atom": 0.7, "centre_eV": -5.25, "lower_mark_eV": -9.5, "upper_mark_eV": -2.3}, "Br 4p": {"electrons_per_atom": 5.1, "centre_eV": -1.88, "lower_mark_eV": -5.2, "upper_mark_eV": -0.6}}, "shares_within_0.3_eV_of_the_valence_band_top_percent": {"C 2p": 70, "Br 4p": 28, "the rest": 1}, "shares_within_0.3_eV_of_the_conduction_band_bottom_percent": {"C 2p": 39, "Br 4p": 36, "H 1s": 3, "the rest": 23}, "shares_of_the_highest_filled_state_percent": {"C 2p": 71, "Br 4p": 28, "the rest": 1}, "shares_of_the_lowest_empty_state_percent": {"C 2p": 44, "Br 4p": 32, "H 1s": 2, "the rest": 22}}, "structure": {"cell": {"a": 6.866, "b": 8.389, "c": 11.774, "alpha": 94.15, "beta": 91.83, "gamma": 110.83}, "sites": [["C", "2i", 0.0074, 0.2395, 0.0314], ["C", "2i", 0.0342, 0.87, 0.6187], ["C", "2i", 0.0358, 0.6972, 0.6544], ["C", "2i", 0.0577, 0.3399, 0.2319], ["C", "2i", 0.0476, 0.7842, 0.8569], ["C", "2i", 0.0858, 0.9942, 0.726], ["C", "2i", 0.1684, 0.3893, 0.0092], ["C", "2i", 0.2178, 0.488, 0.2096], ["C", "2i", 0.2138, 0.939, 0.8155], ["C", "2i", 0.2731, 0.5121, 0.0978], ["C", "2i", 0.2612, 0.7085, 0.6817], ["C", "2i", 0.377, 0.8745, 0.7609], ["H", "2i", 0.0411, 0.4065, 0.4115], ["H", "2i", 0.056, 0.007, 0.235], ["H", "2i", 0.0767, 0.8556, 0.0377], ["H", "2i", 0.1183, 0.1445, 0.4198], ["H", "2i", 0.1496, 0.9159, 0.5553], ["H", "2i", 0.2103, 0.4108, 0.9221], ["H", "2i", 0.2569, 0.5998, 0.7277], ["H", "2i", 0.2989, 0.5839, 0.2785], ["H", "2i", 0.2879, 0.0395, 0.8837], ["H", "2i", 0.3976, 0.6281, 0.0796], ["Br", "2i", 0.2014, 0.2363, 0.6887], ["Br", "2i", 0.4041, 0.674, 0.5458], ["Br", "2i", 0.4185, 0.944, 0.3143], ["Br", "2i", 0.4634, 0.1842, 0.117]], "relaxed_in": "r²SCAN+rVV10", "starting_structure": "a measured one from the Crystallography Open Database"}, "ground_state": {"method": "r²SCAN+rVV10", "program": "our DFT code", "energy_above_hull_meV_per_atom": 149, "magnetic_order": "none"}, "notes_on_the_results": {"notes": ["Part of C 2p lies far down, among the s bands, which pull its lower mark down to −11.8 eV, and can pull its centre too, which comes out at −5.21 eV, so neither is given as a value."]}, "run_times": {"this_property": ["Our DFT code, r²SCAN+rVV10 single point with density of states (52 atoms, 48 k-points, 315-point k-mesh for the density of states): 82 s on 16 vCPUs (AMD EPYC)."]}}